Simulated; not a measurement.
{"series": "Ga on C's site in different crystals, at a charge of +2, as a scatterer of heat", "what_changes": "the host, in order of its own conductivity", "about": "These values are gathered from the members' own records, and the series may have further members that aren't given here. A pair of members is compared in the methods that have both. The methods disagree on it if two put it in opposite orders, each by more than any stated margin, and it's otherwise too close to tell if one is within that margin. Signs are counted likewise. A percentage is null where the mean size is within the margin. Agreement between methods doesn't show that they're right.", "quantities": [{"quantity": "the thermal resistivity that 1e20 defects per cm³ add at 300 K, in m K/kW", "methods_and_checks": ["Each value is from VASP's force constants in that method, our T-matrix for one defect, and phono3py's Boltzmann equation, with our own sum over the three lowest branches. HSE06 and PBEsol take part of their force constants from r²SCAN, so the three aren't independent. Scattering by free carriers is left out, and for dopants that give them the measured added resistivity is typically four times r²SCAN's. For other impurities r²SCAN's is typically off by a factor of 1.6, either way. Both missed our pass mark of 1.5. Defects nearly always lower the conductivity, so the tally of signs says little here."], "members": [{"member": "4H-SiC", "note": "It's at 2b (0.3333, 0.6667, 0.4381).", "r²SCAN": 3.99, "HSE06": 4.0, "PBEsol": 4.37}, {"member": "3C-SiC", "r²SCAN": 3.28, "HSE06": 3.32, "PBEsol": 3.63}], "agreement": {"all methods": {"on_each_member's_sign": {"agree": 2, "disagree": 0}, "on_each_pair's_order": {"agree": 1, "disagree": 0}}, "HSE06 against r²SCAN": {"on_each_member's_sign": {"agree": 2, "disagree": 0}, "on_each_pair's_order": {"agree": 1, "disagree": 0}, "mean_difference": 0.025, "mean_absolute_difference_as_percent_of_the_mean_size": 0.7, "mean_absolute_difference_in_changes_between_members_as_percent_of_their_mean_size": 4.2}, "PBEsol against r²SCAN": {"on_each_member's_sign": {"agree": 2, "disagree": 0}, "on_each_pair's_order": {"agree": 1, "disagree": 0}, "mean_difference": 0.365, "mean_absolute_difference_as_percent_of_the_mean_size": 10.0, "mean_absolute_difference_in_changes_between_members_as_percent_of_their_mean_size": 4.2}}}, {"quantity": "the fall in the conductivity, as a mean over directions, at 300 K with 1e20 defects per cm³, in per cent", "methods_and_checks": ["Each value is from VASP's force constants in that method, our T-matrix for one defect, and phono3py's Boltzmann equation, with our own sum over the three lowest branches. HSE06 and PBEsol take part of their force constants from r²SCAN, so the three aren't independent. Scattering by free carriers is left out, and for dopants that give them the measured added resistivity is typically four times r²SCAN's. For other impurities r²SCAN's is typically off by a factor of 1.6, either way. Both missed our pass mark of 1.5. Defects nearly always lower the conductivity, so the tally of signs says little here."], "members": [{"member": "4H-SiC", "note": "It's at 2b (0.3333, 0.6667, 0.4381).", "r²SCAN": 62.2, "HSE06": 64.5, "PBEsol": 64.5}, {"member": "3C-SiC", "r²SCAN": 61.0, "HSE06": 63.2, "PBEsol": 62.7}], "agreement": {"margin": 1.0, "all methods": {"on_each_member's_sign": {"agree": 2, "disagree": 0}, "on_each_pair's_order": {"agree": 1, "disagree": 0}}, "HSE06 against r²SCAN": {"on_each_member's_sign": {"agree": 2, "disagree": 0}, "on_each_pair's_order": {"agree": 1, "disagree": 0}, "mean_difference": 2.25, "mean_absolute_difference_as_percent_of_the_mean_size": 3.7, "mean_absolute_difference_in_changes_between_members_as_percent_of_their_mean_size": 8.3}, "PBEsol against r²SCAN": {"on_each_member's_sign": {"agree": 2, "disagree": 0}, "on_each_pair's_order": {"agree": 1, "disagree": 0}, "mean_difference": 2.0, "mean_absolute_difference_as_percent_of_the_mean_size": 3.2, "mean_absolute_difference_in_changes_between_members_as_percent_of_their_mean_size": 50.0}}}, {"quantity": "the guest's mean stiffness against being moved alone, as a change in per cent from that of the atom that it replaces", "methods_and_checks": ["Each value is from VASP's force constants in that method, our T-matrix for one defect, and phono3py's Boltzmann equation, with our own sum over the three lowest branches. HSE06 and PBEsol take part of their force constants from r²SCAN, so the three aren't independent. Scattering by free carriers is left out, and for dopants that give them the measured added resistivity is typically four times r²SCAN's. For other impurities r²SCAN's is typically off by a factor of 1.6, either way. Both missed our pass mark of 1.5."], "members": [{"member": "4H-SiC", "note": "It's at 2b (0.3333, 0.6667, 0.4381).", "r²SCAN": -37.0, "HSE06": -40.0, "PBEsol": -39.0}, {"member": "3C-SiC", "r²SCAN": -37.0, "HSE06": -40.0, "PBEsol": -39.0}], "agreement": {"margin": 2.0, "all methods": {"on_each_member's_sign": {"agree": 2, "disagree": 0}, "on_each_pair's_order": {"agree": 0, "disagree": 0, "too_close_to_tell": 1}}, "HSE06 against r²SCAN": {"on_each_member's_sign": {"agree": 2, "disagree": 0}, "on_each_pair's_order": {"agree": 0, "disagree": 0, "too_close_to_tell": 1}, "mean_difference": -3.0, "mean_absolute_difference_as_percent_of_the_mean_size": 8.1, "mean_absolute_difference_in_changes_between_members_as_percent_of_their_mean_size": null}, "PBEsol against r²SCAN": {"on_each_member's_sign": {"agree": 2, "disagree": 0}, "on_each_pair's_order": {"agree": 0, "disagree": 0, "too_close_to_tell": 1}, "mean_difference": -2.0, "mean_absolute_difference_as_percent_of_the_mean_size": 5.4, "mean_absolute_difference_in_changes_between_members_as_percent_of_their_mean_size": null}}}]}